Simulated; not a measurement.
{"material": "amorphous La₂O₃", "defect": "interstitial Na", "method": "These results are calculated by density functional theory, in the hybrid HSE06 unless a key names another functional. The film is modelled by 6 periodic cells, with no surface, which were chosen from 9 for a low energy and a wide gap. First the learned potential PET-MAD-S 1.6 quenched them from the melt at about 400 K/ps, with springs to keep hot anions from pairing. r²SCAN then aged each by keeping whichever of over 100 local disturbances lowered it, and r²SCAN+rVV10 relaxed it to zero stress. Plain r²SCAN then relaxed its atoms once more. Each site is a random hollow of a cell. The film only relaxes about the defect, and isn't melted or annealed with it, so an impurity that was there during growth may be bonded otherwise. The search can move the defect by a bond or more, and to another place at each charge. Our plane-wave PAW DFT code relaxed each charge at fixed volume and spin, first in r²SCAN (500 eV) from distorted starts and from the neighbouring charges' structures, and then in HSE06 (450 eV) from the best of those, at Γ. Spin–orbit coupling and zero-point motion are left out. Charged cells have Kumagai and Oba's correction, and vertical levels that of Gake et al., both in our own code, with the film's dielectric constants from perturbation theory in r²SCAN, at Γ in one to three of its cells.", "known_error": "In our tests, mostly on vacancies, H and main-group guests in oxides and nitrides, a site's thermodynamic level in HSE06 moved by 0.05 eV in VASP at the same structures (root mean square), by 0.2 in a cell four times as large, and by 0.2 with 60% more starts, which moved a mean of six sites by 0.1. Most hardly moved, and a few by 1 eV or more. Those starts moved HSE06's vertical levels by 0.4 eV, and formation energies in both HSE06 and r²SCAN by 0.2, apart from two sites in Si₃N₄. Where we compared them, HSE06's gaps of such cells lay from about 1.5 eV under measured ones (SiO₂ and AlN) to about 1 over (Nb₂O₅), so whether a level near an edge is in a real film's gap isn't settled.", "check_against_measurements": "In HSE06, eleven vertical levels in amorphous oxides were 0.9 eV from measured absorption, photoemission and detrapping energies (root mean square), which misses our bar of 0.6, though an absorption also has the attraction that these leave out. The error in a change was 1.2 eV, against 2.1 for predicting none. HSE06's thermodynamic levels in two silicate glasses failed against redox potentials in melts: under 80% of pairs were in order, and changes were worse than predicting none. A melt compensates each charge and these cells don't, and the errors follow the defect's charge, by about 1 eV for each unit.", "definitions": "A level is the Fermi level at which two relaxed charges are equal in energy, whatever barrier lies between them. A vertical level keeps the atoms of its first charge, and has no attraction between electron and hole. Each method's edges are its own highest filled and lowest empty levels of the same cell with nothing added. They can be tail states, and they and the film's own traps can lie on the miscoordinated atoms that a fast quench leaves. U is the level at which a charge gains an electron less that at which it loses one. It is given only at sites where every carrier is on or beside the defect, and the spin on the Na changes in both steps with no bond between anions made or broken, so its mean needn't be the difference of the mean levels. A carrier counts as spread if under about half of it lies in a sphere of 15 atoms' volume. So small a cell can't hold a shallow, hydrogen-like state. A state with no unpaired electron is spin-restricted. Each method has its own state of each charge, which is the lowest that it found, except that one with a spread carrier has to be 0.7 eV lower to count, and one with a carrier trapped elsewhere 0.5 eV. Charges that weren't tried can be lower, as the film itself can trap further carriers. A bond is any contact within 0.45 Å of the covalent radii's sum that no third atom bridges at over 80°. Formation energies have the Fermi level at the method's own valence edge, and exchange atoms with bcc Na. They leave out what the glass itself gained, where undoing the defect shows a gain. If the Na held all the change, its formal valence would be the charge. An atom's spin or share is that in its Voronoi cell.", "charges_tried": ["+1", "0"], "site": "3 of 6", "place_angstrom": [2.17, 2.88, 0.74], "the_host_cells_atoms_by_number_of_bonds_in_r2scan": {"La": {"5": 4, "6": 26, "7": 11, "8": 1}, "O": {"3": 3, "4": 49, "5": 10, "6": 1}}, "structure_before_relaxing_made_from_the_r2scan_host": {"lattice_angstrom": [[12.016, 0.162, -0.108], [0.164, 12.496, -0.089], [-0.107, -0.09, 12.37]], "positions_angstrom": {"La1": [8.09, 1.04, 2.44], "La2": [10.42, 8.41, 5.29], "La3": [-0.1, 2.39, 2.33], "La4": [3.98, 11.62, 10.92], "La5": [6.99, 3.82, 8.95], "La6": [6.84, 1.63, 11.67], "La7": [10.46, 0.33, 5.22], "La8": [6.87, 6.96, 11.58], "La9": [8.24, 8.17, 2.29], "La10": [6.95, 2.65, 5.37], "La11": [9.88, 7.03, 9.17], "La12": [1.73, 8.96, 7.64], "La13": [0.61, 5.46, 6.5], "La14": [4.09, 5.59, 7.23], "La15": [5.44, 10.59, 2.0], "La16": [4.31, 4.54, 11.42], "La17": [10.5, 10.83, 1.85], "La18": [5.06, 8.24, 4.88], "La19": [2.74, 5.06, 3.24], "La20": [1.53, 2.1, 5.25], "La21": [10.28, 0.56, 11.14], "La22": [1.36, 2.12, 11.33], "La23": [0.82, 9.83, 11.17], "La24": [10.09, 4.97, 3.71], "La25": [1.81, 8.53, 3.94], "La26": [10.39, 3.1, 8.25], "La27": [7.29, 0.26, 8.06], "La28": [10.23, 10.38, 8.37], "La29": [7.69, 10.49, 11.68], "La30": [0.91, -0.04, 8.38], "La31": [6.61, 9.13, 8.41], "La32": [4.17, 1.62, 1.96], "La33": [3.94, 2.12, 8.11], "La34": [3.46, 7.8, 0.71], "La35": [1.84, 11.6, 1.88], "La36": [6.62, 4.45, 1.97], "La37": [7.77, 6.21, 6.21], "La38": [7.89, 10.69, 4.97], "La39": [4.38, 11.75, 5.57], "La40": [9.56, 4.2, 12.11], "La41": [11.58, 7.22, 1.03], "La42": [1.01, 6.06, 10.17], "O43": [9.82, 9.05, 0.65], "O44": [1.26, 7.61, 11.94], "O45": [11.86, 8.51, 9.18], "O46": [8.92, 2.59, 10.29], "O47": [5.72, 7.41, 7.06], "O48": [6.34, 10.86, 6.94], "O49": [0.58, 9.56, 2.28], "O50": [10.22, 6.06, 5.81], "O51": [6.15, 2.35, 3.12], "O52": [3.91, 8.79, 2.81], "O53": [0.32, 0.38, 3.64], "O54": [2.62, 3.73, 6.58], "O55": [11.26, 2.4, 12.38], "O56": [11.62, 11.53, 9.78], "O57": [3.37, 6.47, 4.98], "O58": [8.02, 0.51, 4.67], "O59": [4.53, 4.22, 9.1], "O60": [2.13, 6.62, 8.14], "O61": [2.72, 0.95, 9.76], "O62": [5.93, 1.59, 9.54], "O63": [8.09, 8.43, 10.17], "O64": [5.25, 2.86, 0.33], "O65": [6.81, 4.64, 11.18], "O66": [5.87, 10.48, 10.16], "O67": [5.72, 10.38, 4.26], "O68": [11.59, 5.16, 8.44], "O69": [8.32, 2.35, 7.31], "O70": [7.88, 10.73, 2.4], "O71": [11.08, 4.86, 1.6], "O72": [0.34, 4.13, 4.52], "O73": [11.8, 1.82, 9.55], "O74": [8.12, 6.11, 1.14], "O75": [1.67, 6.81, 2.33], "O76": [3.26, 9.58, 5.79], "O77": [7.74, 4.77, 4.2], "O78": [6.17, 4.46, 6.73], "O79": [0.59, 7.74, 5.82], "O80": [8.89, 12.37, 12.69], "O81": [10.71, 6.13, 11.22], "O82": [5.46, 1.21, 6.56], "O83": [3.86, 12.18, 3.16], "O84": [8.54, 5.4, 8.36], "O85": [1.99, 4.29, 11.29], "O86": [2.57, 0.61, 6.73], "O87": [9.27, 11.73, 6.82], "O88": [14.35, 10.63, 9.37], "O89": [2.57, 0.74, 0.43], "O90": [5.75, -0.14, 0.42], "O91": [3.02, 10.16, 12.54], "O92": [4.43, 5.47, 1.65], "O93": [7.6, 8.12, 4.58], "O94": [12.02, 11.83, 0.25], "O95": [8.65, 11.66, 9.81], "O96": [4.6, 6.82, 11.29], "O97": [10.21, 10.54, 4.2], "O98": [9.96, 2.22, 3.42], "O99": [6.44, 8.77, 0.72], "O100": [10.35, 7.37, 3.17], "O101": [0.09, 10.6, 7.09], "O102": [2.34, 2.74, 2.95], "O103": [8.15, 2.97, 0.99], "O104": [11.69, 1.76, 6.62], "O105": [8.92, 8.48, 7.31], "Na106": [2.17, 2.88, 0.74]}}, "gap_in_hse06_ev": 4.67, "gap_in_r2scan_ev": 3.67, "levels": [{"charges": "+1/0", "above_valence_edge_in_hse06_ev": 3.87, "below_conduction_edge_in_hse06_ev": 0.79, "above_valence_edge_in_r2scan_ev": 3.18, "notes_on_hse06": ["Here a carrier lies mainly on the film's atoms beyond the defect's first neighbours at charge 0, in a trap that the film has anyway or that the defect made."]}], "states_in_hse06": [{"charge": "+1", "unpaired_electrons": 0, "lowest_of_the_charges_tried_at_fermi_levels": "below 3.87 eV", "formation_energy_in_r2scan_ev": -2.62, "correction_included_in_hse06_ev": 0.15, "bonds_of_the_added_Na": "O at 2.21, O at 2.27, O at 2.52, O at 2.55, O at 2.77 Å", "unpaired_electrons_tried_in_either_method": [0], "starts": {"HSE06": 2, "r²SCAN": 10}, "largest_force_ev_per_angstrom": 0.027, "relaxed_positions_of_atoms_that_moved_over_0.15_angstrom": {"La1": [7.81, 0.8, 2.43], "La3": [-0.31, 1.89, 2.24], "La7": [10.46, 0.11, 5.3], "La17": [10.52, 11.01, 1.9], "La19": [2.94, 5.05, 3.41], "La23": [0.97, 9.71, 11.07], "La24": [10.16, 5.17, 3.65], "La32": [4.06, 1.75, 1.95], "La41": [11.47, 7.42, 0.97], "O49": [0.6, 9.58, 2.11], "O51": [6.01, 2.41, 3.19], "O53": [0.65, 0.36, 3.78], "O54": [2.65, 3.84, 6.41], "O55": [11.37, 2.62, 12.29], "O56": [11.67, 11.49, 9.99], "O58": [7.89, 0.52, 4.75], "O71": [11.04, 5.05, 1.54], "O72": [0.06, 3.98, 4.69], "O75": [1.69, 6.63, 2.36], "O77": [7.88, 4.64, 4.22], "O89": [2.71, 0.65, 0.34], "O94": [12.02, 12.48, 0.7], "O98": [9.99, 0.92, 3.05], "O102": [2.12, 2.93, 2.67], "O103": [8.26, 2.91, 1.1], "Na106": [1.11, 4.54, 1.01]}}, {"charge": "0", "unpaired_electrons": 1, "carriers": "some trapped elsewhere in the film", "lowest_of_the_charges_tried_at_fermi_levels": "above 3.87 eV", "formation_energy_in_r2scan_ev": 0.55, "bonds_of_the_added_Na": "O at 2.25, O at 2.27, O at 2.32, O at 2.70 Å", "atoms_with_most_spin": [{"atom": "La19", "spin": 0.19, "from_the_added_atom_angstrom": 3.0, "bonds": "O at 2.25, O at 2.32, O at 2.32, O at 2.33 Å"}, {"atom": "La18", "spin": 0.17, "from_the_added_atom_angstrom": 6.4, "bonds": "O at 2.31, O at 2.40, O at 2.44, O at 2.46, O at 2.50, O at 2.69 Å"}, {"atom": "La36", "spin": 0.12, "from_the_added_atom_angstrom": 5.4, "bonds": "O at 2.34, O at 2.38, O at 2.40, O at 2.50, O at 2.52, O at 3.01 Å"}], "other_minima": [{"uncorrected_energy_over_this_in_hse06_ev": 0.07, "unpaired_electrons": 1}], "unpaired_electrons_tried_in_either_method": [1], "starts": {"HSE06": 3, "r²SCAN": 22}, "largest_force_ev_per_angstrom": 0.024, "relaxed_positions_of_atoms_that_moved_over_0.15_angstrom": {"La1": [7.96, 0.89, 2.37], "La3": [-0.05, 2.08, 2.24], "La4": [4.12, 11.48, 10.71], "La7": [10.56, 0.12, 5.2], "La19": [3.27, 5.23, 3.51], "La24": [10.2, 5.12, 3.68], "La31": [6.75, 9.07, 8.3], "La32": [3.98, 1.84, 2.09], "La41": [11.49, 7.4, 1.0], "O51": [6.04, 2.43, 3.16], "O53": [0.71, 0.41, 3.81], "O54": [2.65, 3.88, 6.54], "O57": [3.22, 6.73, 5.19], "O63": [8.05, 8.28, 10.19], "O64": [5.09, 2.69, 0.26], "O66": [5.92, 10.39, 9.99], "O70": [7.82, 10.87, 2.38], "O72": [-0.04, 3.91, 4.84], "O75": [1.79, 6.65, 2.4], "O77": [7.98, 4.54, 4.24], "O80": [8.79, 12.36, 12.52], "O83": [3.93, 12.26, 3.0], "O89": [1.94, 1.23, 0.98], "O90": [5.79, -0.33, 0.16], "O92": [4.45, 5.4, 1.52], "O93": [7.73, 8.24, 4.65], "O98": [10.18, 0.94, 2.82], "O102": [2.34, 3.14, 3.14], "Na106": [1.38, 4.73, 1.18]}}]}